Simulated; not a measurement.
{"formula": "SrCoRuP2", "space_group": "I-4m2", "property": "optical response and colour of a metal", "method": {"name": "r²SCAN", "program": "dft", "known_error": "In our tests on 21 metals, its reflectance near 633 nm missed the measured one by 4 percentage points in the median, but by 19 to 28 in copper, TiN and AuAl₂, and in an earlier test by 38 in VN."}, "notes": ["The spectrum is that of independent particles, without local fields or spin–orbit coupling. The free electrons' damping isn't calculated, but taken as 0.1 eV. The transitions between bands are smeared by 0.1 eV, and their lifetimes, which would smooth peaks and dips, are left out.", "A reflectance is a flat surface's at normal incidence, and the colour is that of its mirror reflection in daylight. They and ε are means over polarisations. The film is free-standing and has that mean ε, and the sunlight is AM1.5G. The sphere is far smaller than the wavelength, and a value for a range is a mean over photon energy.", "The lowest plasmon is taken as the first energy at which ε₁ rises through zero with an ε₂ under 2, or under 5 if that zero is sharp. The strongest peak of energy loss can lie far higher. Over 8 eV ε₁ often grazes zero, so the plasmon can be many eV wide, and another zero could have counted. Its energy hasn't been tested against measurement.", "The remaining notes are on the crystal's structure and ground state.", "r²SCAN puts the magnetic metals Cr, Fe and Co too low in energy beside many of their compounds, so one that has been made can seem unstable, most of all where that element is among its competing phases."], "structure": {"cell": {"a": 3.842, "c": 11.838}, "sites": [["Sr", "2a", 0, 0, 0], ["Co", "2c", 0, 0.5, 0.25], ["Ru", "2d", 0, 0.5, 0.75], ["P", "4e", 0, 0, 0.3508]], "relaxed_in": "r²SCAN", "starting_structure": "a calculated one from the Alexandria database"}, "values": {"unscreened_plasma_energy_of_free_electrons_eV": 3.47, "least_unscreened_plasma_energy_over_polarisations_eV": 2.21, "polarisation_of_plasmon_and_onset": "across c", "lowest_plasmon_eV": 17.3, "interband_onset_eV": null, "reflectance_percent": {"450 nm": 42, "550 nm": 42, "633 nm": 44, "650 nm": 46}, "permittivity_at_633_nm": {"ε1": 2.3, "ε2": 13}, "interband_ε2": {"0.5 eV": 18, "0.75 eV": 14, "1 eV": 20, "1.25 eV": 18, "1.5 eV": 22, "2 eV": 13, "3 eV": 8.6, "5 eV": 5.6}, "colour_CIELAB": {"L*": 71, "a*": 1, "b*": 1, "C*": 2}, "sunlight_absorbed_by_an_opaque_piece_percent": 52, "daylight_through_a_10_nm_film_percent": 33, "width_of_hyperbolic_range_eV": 0.0, "absorption_of_a_small_sphere_in_water_um2_per_um3": {"400 to 700 nm": 19, "700 to 1350 nm": 6.4}, "mean_interband_ε2_from_800_to_2500_nm": 18}, "ground_state": {"method": "r²SCAN", "program": "dft", "energy_above_hull_meV_per_atom": 12, "magnetic_order": "none"}, "notes_on_the_results": {"notes": ["The free electrons' plasma energy is 3.47 eV (3.9 across c and 2.2 along c). The plasmon is given for light polarised across c, where the crystal conducts best. That polarisation's ε₁ first rises through zero at 0.75 eV, but with an ε₂ of 13 that is too damped to count as a plasmon. The lowest zero that is sharp, or has little loss, is the plasmon at 17.30 eV.", "Up to 8 eV, the mean ε₂ of the transitions between bands has local peaks of 22 at 1.5 eV and 7.2 at 5.8 eV. For light polarised across c, the ε₂ of the transitions between bands is already over 1 at 0.3 eV, the lowest energy that is looked at, so no onset is given. A clear window, in which it stays under 1 just above the plasmon, is looked for only where the plasmon lies under 5 eV.", "At 633 nm, by axis, ε is 3.9 + 17i across c and −0.79 + 6.1i along c. Depending on the polarisation, it reflects 48% across c and 37% along c, a contrast of 11 points.", "Between 0.5 and 5 eV, a small sphere of it in water absorbs with its most prominent peak at 3.40 eV, where its cross-section for each volume is 31 μm² per μm³ and ε is −0.61 + 8.2i for the polarisation that absorbs most. By 5 eV that cross-section has risen further, to 56. The sphere's plasmon needs ε₁ near −3.5 and a small ε₂.", "From 4.03 eV to 5.18 eV, ε₁ is negative for one polarisation and positive for another, and that is the widest of several such stretches. But to count as hyperbolic it has to be larger in size than ε₂ in both, and no such range is 0.05 eV wide. Within that stretch it comes nearest at 4.76 eV, where ε is −1.5 + 6.1i across c and 8.0 + 4.8i along c."]}, "run_times": {"this_property": ["r²SCAN single point with independent-particle optics (5 atoms, 800 k-points, 400-point k-mesh for the optics, 70 bands, k·p interpolation between the k-points): 60 s on 4 vCPUs (AMD EPYC)."]}}